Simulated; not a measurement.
{"formula": "In2TiF8", "space_group": "C2/m", "property": "relaxed structure and formation energy", "method": {"name": "r²SCAN+U+rVV10 (U = 1.4 eV on Ti)", "program": "dft", "known_error": "On oxides and halides with a U in our tests, it missed measured formation enthalpies by 0.03 eV per atom and volumes by 2% on average; but in 131 F-rich crystals, r²SCAN+rVV10, mostly without a U, made every volume smaller than the measured one, by 6% on average. Its competing phases and elements may have used any of our builds. Put on one zero, their energies agreed within 0.13 meV per atom in nine of ten, but about one magnetic run in fifty ended in another state."}, "notes": ["A learned potential took the relaxation's first steps, and DFT finished it. No distortion of lower symmetry was looked for, except any that an order of spins or orbitals brings, so the crystal may be unstable against one.", "The hull is built from a list of measured and predicted phases of these elements, in the same method. Most of those were relaxed by a learned potential and then loosely by DFT, which in a few left the potential's cell as it was.", "The energies of the metals with a U, and of O₂, F₂ and Cl₂, each have a shift that is fitted to measured formation enthalpies.", "In our tests on fluorides of Cr and Co, the method favoured the metal's higher valence by about 0.2 eV per metal atom, which bears on the energy above the hull.", "A label such as F1 counts that element's sites, in the structure's order.", "The formation energy is relative to fcc In, Ti's fitted energy and F₂'s fitted energy.", "Our list of phases has no other structure of this formula, so none was compared.", "In our tests on five chlorides and bromides, the gap in r²SCAN with a U was up to 1.5 eV too narrow. We have tested no fluoride, whose gap may be several eV too narrow."], "structure": {"cell": {"a": 10.619, "b": 4.841, "c": 6.518, "beta": 93.16}, "sites": [["In", "4i", 0.1239, 0, 0.4779], ["Ti", "2a", 0, 0, 0], ["F", "4i", 0.1389, 0, 0.8278], ["F", "4i", 0.3133, 0, 0.4585], ["F", "8j", 0.0833, 0.2499, 0.1786]], "relaxed_in": "r²SCAN+U+rVV10 (U = 1.4 eV on Ti)", "before_relaxation": {"source": "a calculated one from the Alexandria database", "space_group": "C2/m", "cell": {"a": 10.935, "b": 4.996, "c": 6.613, "beta": 92.9}, "sites": [["In", "4i", 0.1231, 0, 0.4769], ["Ti", "2a", 0, 0, 0], ["F", "4i", 0.1358, 0, 0.8271], ["F", "4i", 0.3095, 0, 0.4591], ["F", "8j", 0.0804, 0.2472, 0.1772]]}}, "values": {"formation_energy_eV_per_atom": -2.915, "energy_above_hull_meV_per_atom": 131, "band_gap_eV": 2.2, "gap_is_direct": false, "least_direct_gap_eV": 2.34, "density_g_per_cm3": 4.26, "volume_Å3_per_atom": 15.21, "magnetic_order": "none", "dimensions_of_bonding": 3, "is_polar": false, "nearest_neighbours_Å": {"Ti–F": 1.87, "In–F": 2.02}, "neighbours": {"In": "6 F (1 at 2.02 and 5 at 2.28 to 2.54 Å) and 1 In at 2.66 Å", "Ti": "6 F (4 at 1.87 and 2 at 1.90 Å) [TiF₆ octahedron, angles 81 to 99°]", "F1": "1 Ti at 1.90 Å and 1 In at 2.28 Å (Ti–F–In 125°)", "F2": "3 In (1 at 2.02 and 2 at 2.54 Å)", "F3": "1 Ti at 1.87 Å and 1 In at 2.32 Å (Ti–F–In 104°)"}, "shortest_distances_of_other_pairs_Å": {"In–Ti": 3.31}, "lowest_mixture_of_other_formulas": [{"formula": "InF3", "space_group": "Pnma", "share_of_atoms": 0.606, "formation_energy_eV_per_atom": -2.819, "structure_is_by_analogy": true}, {"formula": "TiF3", "space_group": "C2/c", "share_of_atoms": 0.364, "formation_energy_eV_per_atom": -3.678, "structure_is_from": "the Materials Project"}, {"formula": "In", "share_of_atoms": 0.03}], "energy_above_that_mixture_meV_per_atom": 131}, "notes_on_the_results": {"notes": ["Through its 6 F, In shares edges with 2 In and 1 Ti, and corners with 2 In (In–F–In 145°) and 1 Ti. Through its 6 F, Ti shares edges with 2 In, and corners with 2 In.", "The InF₃ in the mixture lies 9 meV per atom below a measured form, which is in space group R-3c (COD 1535574).", "No moments survive from a start with parallel spins.", "Occupations of the d shells' natural orbitals, out of 1 for each spin, with U = 1.4 eV on Ti: Ti, 0.26, 0.25, 0.17, 0.14 × 2 in both spins.", "The band gap is indirect, from the zone-boundary point k = (0.5, 0.5, −0.5) to the zone-boundary point k = (1, 0, −0.5). The least direct gap lies at the zone-boundary point k = (1, 0, −0.5). Here k is in the reciprocal axes of the conventional cell."]}, "run_times": {"relaxation_and_ground_state": ["The learned potential PET-MAD, first guess at the structure, which DFT may not use (11 atoms): 20 s on 4 vCPUs (AMD EPYC).", "r²SCAN+U+rVV10 single point (11 atoms, 60 k-points, spin-polarised): 18 s on 4 vCPUs (AMD EPYC).", "r²SCAN+U+rVV10 relaxation, 2 runs (11 atoms): 10 s (240 k-points, 2 steps) and 14 s (60 k-points, 9 steps) on 16 vCPUs (AMD EPYC).", "r²SCAN+U+rVV10 single point with band energies, 3 runs (11 atoms, 240 k-points): from 6 s (bands at 10 k-points) to 9 s (bands at 107 k-points) on 16 vCPUs (AMD EPYC), summing to 23 s.", "Together these used 15 vCPU-minutes."]}}